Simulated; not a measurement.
{"conductor": "Ni (fcc)", "space_group": "Fm-3m (225)", "shape": "a free-standing (110) film", "atoms_in_the_bare_cut's_repeat": "Ni24", "nominal_thickness_nm_at_PBEsol's_lattice": 2.94, "series": ["The (110) films of Ni (fcc)", "Conductors' bare films of about 3 nm in thickness"], "about": "The ballistic conductance counts the channels that are open along the current, with the atoms at rest. It's the most that this perfect periodic structure could pass, with ideal contacts, and isn't a resistivity: a real line conducts far less once it's longer than a mean free path, and roughness can scatter its surface's states most.", "method": "Plane-wave PAW DFT in VASP, in PBEsol, r²SCAN and RPBE, at 450 eV, with the datasets Ni, about 15 Å of vacuum and no dipole correction. The structure is PBEsol's, and in r²SCAN and RPBE it's scaled evenly to that method's own bulk volume, without being relaxed again. The self-consistent run, which gives the work function, has a Gaussian smearing of 0.06 eV, and k-points that span 60 Å or more. In its fixed potential we took the bands and their slopes at 247 k-points in PBEsol. Our own script then continued each level linearly across its cell of that mesh, found the chemical potential at 300 K, and averaged the number of open channels over the electrons' energies. The bulk's values are calculated likewise, along the same direction. The nominal thickness is that of a layer that holds the conductor's atoms at the bulk's mean volume for an atom. The excess energy is at 0 K, over as much of the bulk crystal as its atoms make. 1 fΩ m² is 10⁻¹⁵ Ω m², and one quantum is 77.5 µS.", "structure_found_by": "It's a flat cut through the crystal. It keeps PBEsol's bulk lattice along its plane, in the shortest repeat. PBEsol relaxed all its atoms, both as cut and from a shaken start with no symmetry. The shaken one ended no lower, to within 8 meV, so PBEsol then relaxed the other. Longer repeats and other packings weren't searched, so it needn't be the lowest form, and a real film might reconstruct or break up. PBEsol's relaxation has 0.1 eV of smearing, and k-points that span 40 Å or more. With those it also tried a start with parallel moments and one with mixed signs, and larger moments where a start didn't settle. As in the bulk, it was relaxed with moments, and the lowest state was kept. The other methods start from its moments. Each method's final run also started from larger moments, whose state is taken, with no further relaxation, if it's over 3 meV lower. Another magnetic order may be lower still.", "tests": "Our sums gave free electrons' exact conductance within 1% in one, two and three dimensions, but they can miscount at a node or a small gap, usually upwards, unless the mesh there is very fine. Several metals' bulk conductances are within about 1% of those that a second code, our DFT code, gave by another method, and CoSi's and CuAl2's within 3%. A finer mesh moved most tested bulks' by at most about 1%. In seven films, of Cu, Ru, Mo, NiAl, MoP, CoSi and NbAs, a cutoff of 600 eV, 5 Å more vacuum, denser k-points or a finer mesh for the bands moved r²SCAN's conductance by at most 1.1%, its excess energy by 0.4% and its work function by 0.03 eV (0.7%). ", "lab_check": "The conductance hasn't been checked against measurements. The work functions missed our check, on 24 clean faces of ten elements, in films of 1.5 nm or more, against Derry, Kern and Worth's recommended values (as arXiv:1902.07811 quotes them). On average r²SCAN's were 0.28 eV (5.9%) off, PBEsol's 0.20 eV (4.2%) and RPBE's 0.41 eV (8.7%), mostly too low, where our mark was 5%. Their changes between faces were 38 to 43% off, against a mark of 35%, though about 89% had the right sign.", "doubts": ["Some of these results are doubtful; see the notes after them."], "results": {"PBEsol": {"ballistic_conductance_along": {"[1-10]": {"in_quanta_of_2e2_over_h_per_nm_of_width": 59.6, "per_area_of_the_cross_section_per_fOhm_m2": 1.57, "the_bulk's_per_fOhm_m2": 1.9, "over_the_bulk's": 0.827, "quanta_with_the_chemical_potential_shifted_by_eV": {"-0.2": 54.2, "-0.1": 56.5, "+0.1": 63.1, "+0.2": 57.5}, "percent_in_the_up_spin": 33, "conductivity_over_the_bulk's_if_all_states_had_one_lifetime": 0.81}, "[001]": {"in_quanta_of_2e2_over_h_per_nm_of_width": 51.9, "per_area_of_the_cross_section_per_fOhm_m2": 1.37, "the_bulk's_per_fOhm_m2": 1.94, "over_the_bulk's": 0.705, "quanta_with_the_chemical_potential_shifted_by_eV": {"-0.2": 42.5, "-0.1": 46.5, "+0.1": 56.1, "+0.2": 48.2}, "percent_in_the_up_spin": 30, "conductivity_over_the_bulk's_if_all_states_had_one_lifetime": 0.616}}, "density_of_states_at_the_chemical_potential_per_eV_and_atom_of_the_conductor": 1.68, "the_bulk's_density_of_states": 1.67, "work_function_eV": 4.63, "excess_energy_eV_per_atom": 0.119, "excess_energy_per_nominal_surface_J_m2": 2.7, "moments_in_the_atoms'_spheres_muB": {"least": 0.61, "most": 0.75, "sum": 15.26}}, "r²SCAN": {"lengths_scaled_by": 1.0049, "ballistic_conductance_along": {"[1-10]": {"in_quanta_of_2e2_over_h_per_nm_of_width": 57.5, "per_area_of_the_cross_section_per_fOhm_m2": 1.51, "the_bulk's_per_fOhm_m2": 1.7, "over_the_bulk's": 0.889, "quanta_with_the_chemical_potential_shifted_by_eV": {"-0.2": 54.3, "-0.1": 56.3, "+0.1": 59.2, "+0.2": 59.3}, "percent_in_the_up_spin": 37, "conductivity_over_the_bulk's_if_all_states_had_one_lifetime": 0.88}, "[001]": {"in_quanta_of_2e2_over_h_per_nm_of_width": 47.1, "per_area_of_the_cross_section_per_fOhm_m2": 1.24, "the_bulk's_per_fOhm_m2": 1.68, "over_the_bulk's": 0.735, "quanta_with_the_chemical_potential_shifted_by_eV": {"-0.2": 46.3, "-0.1": 47.5, "+0.1": 49.0, "+0.2": 47.1}, "percent_in_the_up_spin": 35, "conductivity_over_the_bulk's_if_all_states_had_one_lifetime": 0.66}}, "density_of_states_at_the_chemical_potential_per_eV_and_atom_of_the_conductor": 1.18, "the_bulk's_density_of_states": 1.2, "work_function_eV": 4.31, "excess_energy_eV_per_atom": 0.112, "excess_energy_per_nominal_surface_J_m2": 2.51, "moments_in_the_atoms'_spheres_muB": {"least": 0.68, "most": 0.86, "sum": 17.82}}, "RPBE": {"lengths_scaled_by": 1.026, "ballistic_conductance_along": {"[1-10]": {"in_quanta_of_2e2_over_h_per_nm_of_width": 57.7, "per_area_of_the_cross_section_per_fOhm_m2": 1.48, "the_bulk's_per_fOhm_m2": 1.74, "over_the_bulk's": 0.851, "quanta_with_the_chemical_potential_shifted_by_eV": {"-0.2": 51.8, "-0.1": 54.5, "+0.1": 61.3, "+0.2": 56.1}, "percent_in_the_up_spin": 34, "conductivity_over_the_bulk's_if_all_states_had_one_lifetime": 0.838}, "[001]": {"in_quanta_of_2e2_over_h_per_nm_of_width": 50.8, "per_area_of_the_cross_section_per_fOhm_m2": 1.31, "the_bulk's_per_fOhm_m2": 1.76, "over_the_bulk's": 0.74, "quanta_with_the_chemical_potential_shifted_by_eV": {"-0.2": 39.6, "-0.1": 45.1, "+0.1": 54.1, "+0.2": 45.1}, "percent_in_the_up_spin": 30, "conductivity_over_the_bulk's_if_all_states_had_one_lifetime": 0.65}}, "density_of_states_at_the_chemical_potential_per_eV_and_atom_of_the_conductor": 1.73, "the_bulk's_density_of_states": 1.73, "work_function_eV": 4.29, "excess_energy_eV_per_atom": 0.093, "excess_energy_per_nominal_surface_J_m2": 2.0, "moments_in_the_atoms'_spheres_muB": {"least": 0.64, "most": 0.77, "sum": 16.08}}}, "agreement_on_the_conductance_per_area": {"[1-10]": {"range_across_methods_as_percent_of_their_mean": 6, "it_is": "below the bulk's in every method"}, "[001]": {"range_across_methods_as_percent_of_their_mean": 10, "it_is": "below the bulk's in every method"}}, "inside_the_film": {"about": "In PBEsol. The shares of the conductance along [1-10] weigh each state by its projections on the atoms' spheres, which favour d orbitals.", "layers": 24, "spacings_of_the_top_layers_in_the_bulk_and_here_A": [[1.224, 1.1], [1.224, 1.26], [1.224, 1.228]], "percent_of_the_conductance_by_layer_from_the_top": [["Ni", 4.4], ["Ni", 4.4], ["Ni", 3.4], ["Ni", 4.2], ["Ni", 4.2], ["Ni", 4.2], ["Ni", 4.2], ["Ni", 4.2], ["Ni", 4.3], ["Ni", 4.2], ["Ni", 4.2], ["Ni", 4.2], ["Ni", 4.2], ["Ni", 4.2], ["Ni", 4.2], ["Ni", 4.3], ["Ni", 4.2], ["Ni", 4.2], ["Ni", 4.2], ["Ni", 4.2], ["Ni", 4.2], ["Ni", 3.4], ["Ni", 4.4], ["Ni", 4.4]], "surface_states": {"about": "States with over three quarters of their weight within 5 Å of the outermost atoms. We haven't tested which of them are topological.", "percent_of_the_conductance": 3, "percent_of_the_atoms_that_lie_there": 42}}, "structure_in_PBEsol": {"repeat_A": [[2.4478, 0.0, 0.0], [0.0, 3.4617, 0.0]], "currents'_directions": {"[1-10]": [1.0, 0.0, 0.0], "[001]": [0.0, 1.0, 0.0]}, "atoms_A": [["Ni", 1.224, 1.731, 7.555], ["Ni", 0.0, 0.0, 8.654], ["Ni", 1.224, 1.731, 9.915], ["Ni", 0.0, 0.0, 11.142], ["Ni", 1.224, 1.731, 12.357], ["Ni", 0.0, 0.0, 13.59], ["Ni", 1.224, 1.731, 14.814], ["Ni", 0.0, 0.0, 16.04], ["Ni", 1.224, 1.731, 17.267], ["Ni", 0.0, 0.0, 18.489], ["Ni", 1.224, 1.731, 19.714], ["Ni", 0.0, 0.0, 20.938], ["Ni", 1.224, 1.731, 22.162], ["Ni", 0.0, 0.0, 23.386], ["Ni", 1.224, 1.731, 24.611], ["Ni", 0.0, 0.0, 25.833], ["Ni", 1.224, 1.731, 27.06], ["Ni", 0.0, 0.0, 28.286], ["Ni", 1.224, 1.731, 29.51], ["Ni", 0.0, 0.0, 30.743], ["Ni", 1.224, 1.731, 31.958], ["Ni", 0.0, 0.0, 33.185], ["Ni", 1.224, 1.731, 34.446], ["Ni", 0.0, 0.0, 35.545]], "their_moments_muB": [0.75, 0.63, 0.64, 0.62, 0.62, 0.64, 0.6, 0.63, 0.61, 0.62, 0.62, 0.62, 0.62, 0.62, 0.62, 0.61, 0.63, 0.6, 0.64, 0.62, 0.62, 0.64, 0.63, 0.75]}, "notes_on_the_results": {"doubts": ["A start with moments didn't settle or gave no result, so a lower magnetic state may be missed."]}, "run_times": ["PBEsol relaxation of a bulk crystal, in VASP, 2 runs (1 atoms): 11 to 24 s each on 16 vCPUs (AMD EPYC, Intel Xeon).", "PBEsol bands of a bulk crystal, in VASP (1 atoms): 44 s on 16 vCPUs (AMD EPYC).", "r²SCAN relaxation of a bulk crystal, in VASP, 2 runs (1 atoms): 54 to 55 s each on 16 vCPUs (AMD EPYC, Intel Xeon).", "r²SCAN bands of a bulk crystal, in VASP (1 atoms): 229 s on 16 vCPUs (AMD EPYC).", "RPBE relaxation of a bulk crystal, in VASP, 2 runs (1 atoms): 16 to 18 s each on 16 vCPUs (AMD EPYC, Intel Xeon).", "RPBE bands of a bulk crystal, in VASP (1 atoms): 101 s on 16 vCPUs (AMD EPYC).", "PBEsol relaxation of a film, in VASP, 3 runs (24 atoms): 2,408 to 9,401 s each on 16 vCPUs (AMD EPYC, Intel Xeon).", "PBEsol single point of a film, in VASP, 4 runs (24 atoms): 2,695 to 33,549 s each on 16 vCPUs (AMD EPYC, Intel Xeon).", "PBEsol bands of a film, in VASP (24 atoms): 7,021 s on 16 vCPUs (Intel Xeon).", "PBEsol single point of a bulk crystal, in VASP (1 atoms): 209 s on 16 vCPUs (AMD EPYC).", "r²SCAN bands of a film, in VASP (24 atoms): 19,652 s on 16 vCPUs (Intel Xeon).", "r²SCAN single point of a film, in VASP (24 atoms): 17,562 s on 16 vCPUs (Intel Xeon).", "r²SCAN single point of a bulk crystal, in VASP (1 atoms): 310 s on 16 vCPUs (AMD EPYC).", "RPBE bands of a film, in VASP (24 atoms): 8,001 s on 16 vCPUs (Intel Xeon).", "RPBE single point of a film, in VASP (24 atoms): 5,150 s on 16 vCPUs (AMD EPYC).", "RPBE single point of a bulk crystal, in VASP (1 atoms): 166 s on 16 vCPUs (AMD EPYC)."]}